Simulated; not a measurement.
{"formula": "Ba2YCu3O7", "space_group": "Pmmm", "property": "a calculation that gave no result", "of": "relaxed structure and ground state", "method": {"name": "HSE06+D3", "program": "dft", "in_general": "The crystal is relaxed with density functional theory in a plane-wave PAW code, using HSE06+D3, with spin. That is HSE06, a hybrid functional with a quarter of exact exchange at short range, with the D3(BJ) correction for dispersion forces. DFT starts from a learned potential's guess (PET-MAD or PET-OMat) where that lies near the starting structure, and from the starting structure too where the guess goes far. A few collinear magnetic orders are tried wherever a moment survives, and the relaxation keeps the starting symmetry unless such an order lowers it. All this is at 0 K, for perfectly ordered crystals, without zero-point energy, spin–orbit coupling or a Hubbard U. Here r²SCAN+rVV10 relaxes each crystal first and searches its magnetic orders. HSE06+D3 then relaxes it again on a coarser k-mesh, and its energy is corrected to the usual mesh by the change that r²SCAN+rVV10 shows between the two. That leaves an error of about 2 meV per atom in an insulator, and up to 20 in a metal. Where both functionals give a crystal no moments and a gap of over 0.15 eV, and r²SCAN+rVV10 shows that the coarser mesh displaces its structure, that is corrected in the same way. D3's coefficients go by a smooth count of each atom's neighbours, in which each is weighed by its distance against the two covalent radii. That can be far from the usual coordination number, which therefore doesn't show whether they are steady. In many salts of Tl⁺, In⁺, Ge²⁺ and Mo⁶⁺ the count falls enough, as the cell swells, for the coefficients to grow. That can give a false, swollen minimum, as in rock-salt TlCl, where Tl's six bonds count as fewer than three. Its volume comes out 19% above r²SCAN+rVV10's. A ground state's report says so where that may have happened."}, "notes": ["Its times may leave out other runs that it had begun."], "structure": {"relaxed_in": null, "starting_structure": "a measured one from the Crystallography Open Database", "before_relaxation": {"space_group": "Pmmm", "cell": {"a": 3.814, "b": 3.881, "c": 11.639}, "sites": [["Ba", "2q", 0, 0, 0.3173], ["Y", "1a", 0, 0, 0], ["Cu", "1h", 0.5, 0.5, 0.5], ["Cu", "2t", 0.5, 0.5, 0.1455], ["O", "1d", 0.5, 0, 0.5], ["O", "2r", 0, 0.5, 0.1225], ["O", "2s", 0.5, 0, 0.123], ["O", "2t", 0.5, 0.5, 0.3412]]}}, "notes_on_the_results": {"notes": ["It was stopped before it finished."]}, "run_times": {"this_calculation": ["r²SCAN+rVV10 single point, 8 runs (13 atoms): from 13 s (120 k-points, light settings) to 30 s (120 k-points, spin-polarised, light settings) on 4 vCPUs, summing to 2.8 min.", "r²SCAN+rVV10 single point, 10 runs (spin-polarised): from 9 s (26 atoms, 64 k-points, light settings) to 2.0 min (26 atoms, 243 k-points) on 16 vCPUs, summing to 4.7 min.", "r²SCAN+rVV10 relaxation, 2 runs (spin-polarised): 22 s (13 atoms, 240 k-points, 6 steps) and 30 s (26 atoms, 135 k-points, 5 steps) on 16 vCPUs (AMD EPYC).", "r²SCAN+U single point, 10 runs: from 17 s (13 atoms, 120 k-points, light settings) to 53 s (26 atoms, 25 k-points, spin-polarised, light settings) on 4 vCPUs (Intel Xeon), summing to 4.8 min.", "r²SCAN+U single point, 16 runs (spin-polarised): from 10 s (26 atoms, 64 k-points, light settings) to 40 s (26 atoms, 60 k-points, light settings) on 16 vCPUs, summing to 5.2 min.", "r²SCAN+U search for the lowest filling of the orbitals, 2 runs (spin-polarised, light settings): 25 s (26 atoms, 9 k-points) and 2.3 min (13 atoms, 18 k-points) on 4 vCPUs (Intel Xeon).", "HSE06+D3 single point, 2 runs (26 atoms, 64 k-points, spin-polarised): 3.2 to 7.7 h each on 32 vCPUs (AMD EPYC).", "HSE06+D3 single point, 2 runs (13 atoms, 128 k-points): 83 s to 4.2 min each on 16 vCPUs (AMD EPYC).", "PBEsol+U single point (26 atoms, 9 k-points, spin-polarised): 30 s on 4 vCPUs (Intel Xeon).", "PBEsol+U search for the lowest filling of the orbitals, 2 runs (26 atoms, 9 k-points, spin-polarised, light settings): 56 s to 2.7 min each on 4 vCPUs (Intel Xeon).", "PBEsol+U single point, 4 runs: from 12 s (13 atoms, 18 k-points) to 28 s (26 atoms, 9 k-points, spin-polarised) on 4 vCPUs (Intel Xeon), summing to 84 s.", "HSE06+D3 single point, unfinished, 2 runs (26 atoms, 64 k-points, spin-polarised): 10 h each on 32 vCPUs (Intel Xeon).", "HSE06+D3 relaxation, unfinished, 2 runs (26 atoms, 64 k-points, spin-polarised): 10 h each on 32 vCPUs (Intel Xeon).", "Together these used 1636 vCPU-hours."]}}